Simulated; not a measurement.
{"step": "Ir(CH2CH)(C2H4)(acac)* → Ir(CH2CH)(acac)* + C2H4*", "abbreviations": {"acac": "acetylacetonate, C5H7O2"}, "face": "Ir(100)", "about": "Part of a network of reactions for the thermal atomic layer deposition of Ir on itself. The slab was cut from the crystal at rev-vdW-DF2's lattice (a = 3.859 Å), and is 7.7 Å thick, with its lowest 60% of atoms held. In rev-vdW-DF2 its surface energy is 22% above that of the lowest face that was tried, (111). In rev-vdW-DF2's tests of this slab with Cl, CO and an adatom, a finer k-mesh than the energies' moved an energy of adsorption by up to 0.009 eV (0.5%), a wider cell (where the site was the same) by 0.02 eV (0.9%), and more held layers by 0.06 eV (3.3%), where the percentages are of those energies' mean size. This face is as it was cut. A real clean Ir(100) takes on a denser, nearly hexagonal top layer, which many adsorbates undo, and which wasn't calculated.", "method": "Plane-wave PAW DFT in our DFT code. rev-vdW-DF2 made the structures and vibrations, from starts that learned potentials proposed, and r²SCAN+rVV10, optB88-vdW and RPBE are single points on those structures. optB88-vdW is close kin to rev-vdW-DF2, so their agreement shows little, and RPBE has no dispersion, so it binds large fragments too weakly. A star marks what is adsorbed. Each fragment is alone in its cell on a clean face, where a film that grows is crowded and rough. Energies are electronic, with no zero-point energy unless they say so. The slab is Ir125, with its lowest 75 atoms held, in a cell of 1.86 nm² by 25 Å, with a dipole correction. Its k-mesh is 2×2 shifted for structures and 3×3 shifted for energies, which are extrapolated from a Gaussian smearing of 0.2 eV. Each energy had a search for lower electronic states. rev-vdW-DF2's also tested for a magnet, and the other methods have spin only where it found one. Wavenumbers are with the slab held still, so by the reduced mass the stretch of a bond to one of its atoms is too low, by up to about half where that atom is much the lighter. Reactants and products are each at their lowest found, and apart, from runs that aren't among those timed here. Atoms count as bonded within 1.22 times the sum of their covalent radii plus 0.1 Å, and hollows of different stacking aren't told apart.", "search": "The learned potential PET-MAD began 32 scans, and refined the lowest. Another learned potential climbed from 32 copies of the lowest tops. DFT tried 3 of the lowest paths, and a lower one may exist. Moves between sites and conformers are taken to be faster than the step. One calculator jumped between all these structures, which is the likely cause of any warning on its trajectory's energy.", "known_errors": ["Against 15 barriers of small molecules on Ru, Rh, Ir and NiAl, derived from measurements (three are those of functionals that match molecular beams, one of them RPBE), the mean absolute error was 0.41 eV (46% of the mean size) in rev-vdW-DF2, 0.50 (55%) in r²SCAN+rVV10, 0.35 (39%) in optB88-vdW and 0.16 (18%) in RPBE. On average rev-vdW-DF2 put the 7 from the gas 0.56 eV (77%) too low, the 5 splittings on the surface 0.29 eV (31%) too low and the 3 recombinations 0.28 eV (22%) too high. In rev-vdW-DF2, 29 differences between them of over 0.2 eV (0.87 on average) were 58% off, and 86% had the right sign. So rev-vdW-DF2 missed our pass mark (0.2 eV and 25%, with differences under 50% off and 85% right in sign). RPBE met it. Trends between faces are barely tested. No measured case had a halogen, a precursor or a large ligand, or was on Mo or a silicide.", "In all 26 whole reactions that were checked against tabulated enthalpies (of metal halides, carbonyls and RuO₄), all four methods put the way from the gaseous precursor to the film too far uphill, by a mean 1.6 to 1.9 eV a molecule (47% to 57% of the mean size). Their spread doesn't show this error, and how it's shared among the steps is unknown.", "A random 162 steps were searched again on PET-MAD alone, about three times as hard and from another seed. In rev-vdW-DF2 its top was over 0.1 eV lower (about 14% of a typical barrier) in 24, and that much higher in 11. Only 10 of the lower ones were converged saddles that lead to the products, and those were at most 0.5 eV lower.", "As a test of the program alone, VASP made r²SCAN+rVV10 single points on the same structures for 1099 steps of smaller fragments without spin. Its barriers differed from our DFT code's by a mean 0.004 eV (0.6% of their mean size), and by at most 0.03."], "outcome": "The top is a saddle that was converged on DFT's forces, with a negative curvature along its mode. DFT relaxations from its two sides gave the structures before and after it. Those could stop at 0.05 eV/Å, so either may be a shelf and no true minimum. It's the highest point of a path of several stages, not all of which DFT followed. The reactants are still whole on both sides of this saddle, so it only changes how they're bound. A further search went on from there towards the products, and its top lies 0.02 eV lower in rev-vdW-DF2, though that is no converged saddle.", "top_above_the_reactants_eV": {"rev-vdW-DF2": 0.57, "r²SCAN+rVV10": 0.64, "optB88-vdW": 0.53, "RPBE": 0.64, "range": "0.11 eV, 18% of their mean size (0.11 eV without RPBE)"}, "reaction_energy_eV": {"rev-vdW-DF2": -0.13, "r²SCAN+rVV10": -0.19, "optB88-vdW": -0.1, "RPBE": -0.11, "range": "0.09 eV, 68% of their mean size (0.09 eV without RPBE)", "signs": "agree"}, "rates": {"about": "By transition-state theory, at kT/h over the highest in free energy of the top and the two sides, with no tunnelling, diffusion or count of equivalent paths. Where two fragments meet, a constant is per site, and is to be multiplied by both coverages. The adsorbate's atoms vibrate harmonically on a rigid slab, with imaginary modes and those under 50 cm⁻¹ raised to that, which understates the entropy of what is loosely bound.", "°C": [200, 300, 400], "forward": {"rev-vdW-DF2_zero_point_change_to_the_top_eV": -0.02, "rev-vdW-DF2_prefactor_over_the_top_at_300_°C_per_s": "5.6e+12", "log10_rate_constant_per_s": {"rev-vdW-DF2": [6.9, 7.9, 8.7], "r²SCAN+rVV10": [6.2, 7.4, 8.2], "optB88-vdW": [7.3, 8.3, 9.0], "RPBE": [6.1, 7.3, 8.1], "range": [1.2, 1.0, 0.9], "range_without_RPBE": [1.1, 0.9, 0.8]}}, "backward": {"rev-vdW-DF2_zero_point_change_to_the_top_eV": -0.01, "rev-vdW-DF2_prefactor_over_the_top_at_300_°C_per_s": "1.0e+13", "log10_rate_constant_per_s": {"rev-vdW-DF2": [5.6, 6.9, 7.8], "r²SCAN+rVV10": [4.2, 5.8, 6.9], "optB88-vdW": [6.3, 7.5, 8.3], "RPBE": [5.1, 6.5, 7.5], "range": [2.1, 1.7, 1.4], "range_without_RPBE": [2.1, 1.7, 1.4]}}}, "in_rev-vdW-DF2": {"apart": {"Ir(CH2CH)(C2H4)(acac)*": "Ir to 4 Ir; C to 1 Ir (×4); O to 1 Ir (×2); C to 2 Ir", "Ir(CH2CH)(acac)*": "Ir to 4 Ir; C to 1 Ir (×3); O to 1 Ir (×2); C to 2 Ir", "C2H4*": "C to 1 Ir (×2)"}, "along_the_path": {"before": {"eV_against_the_top_on_the_structures_mesh": -0.39, "parting_Ir1–C5_Å": 2.17, "bonded": "Ir to 4 Ir; C to 1 Ir (×4); O to 1 Ir"}, "top": {"eV_against_the_top_on_the_structures_mesh": 0.0, "parting_Ir1–C5_Å": 2.13, "bonded": "Ir to 4 Ir; C to 1 Ir (×5); O to 1 Ir"}, "after": {"eV_against_the_top_on_the_structures_mesh": -0.02, "parting_Ir1–C5_Å": 2.15, "bonded": "Ir to 4 Ir; C to 1 Ir (×5); O to 1 Ir"}}, "at_the_top": {"bonds_to_the_slab_Å": {"Ir1–Ir(s)": [2.6, 2.67, 2.72, 2.78], "C2–Ir(s)": [2.31], "C14–Ir(s)": [2.22], "C16–Ir(s)": [2.17], "O21–Ir(s)": [2.04], "C22–Ir(s)": [2.06], "C24–Ir(s)": [2.24]}, "own_bonds_Å": {"Ir1–C5": 2.13, "C2–C5": 1.46, "C8–C12": 1.5, "Ir1–O13": 2.13, "C12–O13": 1.27, "C12–C14": 1.47, "C14–C16": 1.51, "C16–C17": 1.52, "Ir1–O21": 2.21, "C16–O21": 1.43, "Ir1–C22": 2.05, "C22–C24": 1.48}, "bader_charge_e": -0.32, "bader_charges_e": {"Ir1": 0.63, "C2": -0.12, "C5": -0.1, "C8": 0.01, "C12": 0.8, "O13": -1.07, "C14": -0.12, "C16": 0.37, "C17": 0.03, "O21": -0.93, "C22": -0.23, "C24": -0.12}, "work_function_eV": {"clean": 5.81, "with_it": 4.83}, "d_band_centre_of_the_bonded_atoms_when_clean_eV": -2.03, "largest_move_of_a_slab_atom_Å": 0.23, "wavenumbers_cm-1": "105i 62 84 85 95 100 121 131 140 158 172 176 199 236 251 259 294 304 316 376 384 409 458 469 475 540 558 571 596 604 664 671 755 788 821 832 899 907 918 934 944 981 990 1000 1006 1009 1041 1046 1073 1128 1164 1188 1203 1324 1337 1343 1360 1366 1397 1411 1421 1423 1425 1460 2905 2934 2942 2942 2951 2966 2979 2993 3009 3021 3024 3028 3046 3058", "structure_Å": "Ir1 0.00 0.00 1.86; C2 1.85 -1.78 2.51; H3 2.94 -1.68 2.47; H4 1.51 -2.82 2.58; C5 1.18 -0.85 3.42; H6 0.50 -1.30 4.16; H7 1.79 -0.05 3.83; C8 -2.50 3.19 3.54; H9 -2.73 4.18 3.12; H10 -2.27 3.30 4.62; H11 -3.38 2.54 3.45; C12 -1.31 2.56 2.86; O13 -1.17 1.31 3.06; C14 -0.40 3.44 2.12; H15 -0.51 4.47 2.50; C16 1.07 3.11 2.02; C17 1.93 3.76 3.09; H18 2.99 3.54 2.91; H19 1.80 4.85 3.08; H20 1.65 3.37 4.08; O21 1.39 1.72 2.00; C22 -1.42 -1.46 2.06; H23 -1.08 -2.38 2.58; C24 -2.88 -1.23 2.10; H25 -3.17 -0.20 2.36; H26 -3.43 -1.97 2.70; Ir(s) -1.22 1.24 -0.07; Ir(s) -1.15 -1.55 0.02; Ir(s) 1.62 1.21 0.03; Ir(s) 1.62 -1.55 0.22; Ir(s) -1.15 3.90 0.08; Ir(s) 1.57 3.91 0.06; Ir(s) -3.83 -1.49 0.09"}}, "notes": ["Whatever has over nine atoms other than H is in a wider cell than the rest. Each energy is taken against its own cell's clean slab."], "run_times": ["a search for a fragment's poses with the learned potential PET-MAD (151 atoms): 1,690 s on 16 vCPUs (AMD EPYC).", "a search for a step's saddles with the learned potential PET-MAD, 2 runs (151 atoms): 2,267 to 2,293 s each on 16 vCPUs (AMD EPYC, Intel Xeon).", "rev-vdW-DF2 search for a saddle and its ends in our DFT code, with the learned potential PET-MAD choosing the steps, 3 runs (151 atoms): 1,963 to 7,888 s each on 16 vCPUs (AMD EPYC, Intel Xeon).", "rev-vdW-DF2 relaxation of a slab in our DFT code (125 atoms): 186 s on 16 vCPUs (Intel Xeon).", "a run of our DFT code that needed more memory, 2 runs (125 to 151 atoms): 450 to 661 s each on 16 vCPUs (Intel Xeon).", "rev-vdW-DF2 single point on a slab in our DFT code, with a search for lower electronic states, 2 runs (125 to 151 atoms): 381 to 863 s each on 32 vCPUs (AMD EPYC, Intel Xeon).", "r²SCAN+rVV10 single point on a slab in our DFT code, with a search for lower electronic states, 2 runs (125 to 151 atoms): 405 to 990 s each on 16 vCPUs (AMD EPYC, Intel Xeon).", "optB88-vdW single point on a slab in our DFT code, with a search for lower electronic states, 2 runs (125 to 151 atoms): 155 to 207 s each on 16 vCPUs (AMD EPYC).", "RPBE single point on a slab in our DFT code, with a search for lower electronic states, 2 runs (125 to 151 atoms): 170 to 231 s each on 16 vCPUs (AMD EPYC, Intel Xeon).", "rev-vdW-DF2 single point on a slab in our DFT code, with a search for lower electronic states (125 atoms): 291 s on 16 vCPUs (Intel Xeon).", "searches for saddles and their ends with a learned potential, and not DFT (151 atoms): 24 s on one shared H100.", "rev-vdW-DF2 force constants of an adsorbate by finite differences in our DFT code, 5 runs (151 atoms): 1,256 to 3,515 s each on 16 vCPUs (AMD EPYC, Intel Xeon)."]}